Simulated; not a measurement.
{"material": "amorphous SiO₂/largely crystalline HfO₂ with an oxide layer of 75% Rb and 25% Y", "family": "dipole layers between amorphous silica and largely crystalline hafnia", "design": {"dopant": "Rb", "codopant": "Y", "share": 25}, "added_cations_1e14_per_cm2": {"Rb": 5.44, "Y": 1.81}, "method": "Learned potentials made this structure. NEP89 quenched the two films, and PET-MAD relaxed them, and then, with every mass set to 25 u, melted the middle of the stack at 5000 K, held it at 3200 K for 4.5 ps, cooled it to 1400 K in 9 ps and then to 100 K, and relaxed it. r²SCAN at 500 eV (PAW, Γ point, dipole correction) then relaxed it for up to 12 steps, towards 0.12 eV/Å. Atoms tagged 0 stayed where the potentials put them, and those tagged 2 moved as one body. The undoped stacks' and crystalline oxides' values were calculated beforehand in the DFT code, with the same PAW files. A threshold shift is the vacuum step of a blank, which is the same stack with a layer of HfO₂, less this stack's.", "check_against_measurements": "This method missed its check: for six elements, differences between mean shifts were 0.32 V off, where 0.25 was allowed and predicting no change gives 0.44. That supports a large change's direction, and not its size. The other quantities are unchecked. No measured shift was compared for Rb. Measured with Y alone, in other stacks: −0.14 V for 0.1 nm of its oxide, and −0.22 V for 0.7 nm (Zheng et al., IEEE Transactions on Electron Devices, 2022).", "limits": "There is no silicon channel, gate metal or fixed charge, and the layer was put at the interface by hand. The potentials have no explicit long-range electrostatics. PET-MAD's energies favour large dipoles more than r²SCAN's do, so it probably exaggerates differences between layers. The slab's free faces can set its gap. The melt's height is fixed by an assumed volume for each oxide, which the added thickness mostly repeats.", "note": "This is one small glass. Its step scatters from glass to glass by 0.6 to 1.2 V, depending on the layer, so only the mean of many is a prediction. A state's shares are as the DFT code divides it among the atoms, and another division would give other shares.", "zero_of_the_shifts": "The blank only adds HfO₂ to HfO₂, which should shift nothing, yet its vacuum step lies 0.26 ± 0.05 V from that of the stack with no layer, for an unknown cause. So the zero of these shifts is unsure by about that much, and those from the blank were mostly more negative than the measured ones.", "threshold_shift_of_all_cells_V": {"mean": -1.668, "standard_error": 0.107, "cells": 122, "mean_from_the_stack_with_no_layer": -1.406}, "r2SCAN": {"vacuum_step_hafnia_less_silica_eV": 0.339, "slab_gap_eV": 3.764, "highest_filled_state_shares": {"O": 0.95, "Si": 0.0, "Hf": 0.04, "Rb": 0.0, "Y": 0.0}, "lowest_empty_state_shares": {"O": 0.62, "Si": 0.19, "Hf": 0.03, "Rb": 0.15, "Y": 0.01}, "threshold_shift_V": -1.754, "largest_force_left_eV_per_angstrom": 0.073, "dopants": {"Rb": {"effective_coordination_number": 5.45, "oxygen_bond_angstrom": 2.939, "share_of_its_oxygens_on_Si": 0.8, "share_of_its_oxygens_on_Hf": 0.28}, "Y": {"effective_coordination_number": 4.98, "oxygen_bond_angstrom": 2.246, "share_of_its_oxygens_on_Si": 0.7, "share_of_its_oxygens_on_Hf": 0.4}}, "Si_O_Si_bridges": 43, "oxygens_on_one_Si": 10, "O_O_bonds": 0}, "structure_from_the_learned_potentials": {"cell_angstrom": [10.5, 10.5, 29.0], "elements": "O O O O O Si Si O Si Si Si O Si Si O O O Si O Si Si O O Si Si Si O O O O O Si O O O O O O O O Si O O O Si O O O O O O O O Si O O O Si Si O Si Si Si O Si O Si O O O O O Hf O O O Hf O Hf O O O O O O O Hf O O O Hf Hf O O O O Hf O O O O O O Hf Hf O Hf O Hf O O Hf O O Hf Hf O O Hf O Hf O Hf O Hf O Hf O O Hf O Hf O O Hf O O O O O O O Hf Hf O O Rb Rb Y Rb Y O O Rb Rb O O Rb", "tags": "10101100000011110010110100110001001100111010000101011100101101001011011021122222121211221221222121211111111222211122211221121112221212122121121111111111111111", "positions_angstrom": [[0.024, 10.31, 9.762], [6.463, 9.793, 5.03], [8.464, 6.894, 11.314], [7.145, 3.904, 5.411], [6.902, 5.052, 12.436], [9.54, 0.788, 8.872], [5.062, 9.721, 5.868], [4.737, 3.018, 5.954], [2.286, 0.317, 5.948], [1.471, 7.931, 7.217], [6.609, 5.971, 8.303], [3.157, 4.156, 7.684], [2.055, 6.852, 10.951], [9.712, 5.888, 11.074], [1.267, 8.339, 8.725], [10.144, 5.338, 16.474], [5.326, 6.929, 7.929], [5.747, 4.28, 6.146], [2.164, 8.581, 10.922], [3.699, 2.698, 7.144], [1.517, 9.538, 9.772], [2.452, 2.979, 9.823], [3.79, 0.089, 5.312], [9.82, 3.844, 15.864], [8.681, 3.822, 5.979], [6.807, 9.943, 8.298], [2.57, 0.301, 9.515], [4.825, 9.841, 11.881], [4.597, 8.189, 5.758], [6.177, 4.528, 7.697], [0.676, 4.201, 8.323], [3.456, 1.674, 9.64], [8.748, 3.639, 7.599], [8.982, 10.395, 5.091], [10.048, 5.022, 12.35], [6.599, 5.79, 9.891], [1.889, 9.407, 6.659], [8.011, 6.479, 7.583], [9.764, 2.267, 9.541], [7.888, 0.587, 8.887], [2.185, 4.379, 8.955], [4.516, 2.015, 8.363], [8.525, 1.798, 12.478], [9.978, 0.842, 7.307], [9.97, 1.032, 5.691], [5.452, 10.163, 7.407], [8.366, 7.775, 5.268], [0.439, 6.795, 10.668], [2.732, 6.909, 6.965], [3.368, 1.229, 13.348], [0.962, 0.732, 5.084], [4.398, 1.673, 10.933], [2.697, 6.31, 12.257], [4.55, 0.872, 12.391], [9.45, 2.54, 5.332], [2.49, 1.681, 6.821], [6.049, 7.581, 11.769], [7.912, 9.303, 5.609], [6.176, 9.137, 11.334], [6.341, 9.236, 9.69], [9.066, 6.73, 6.323], [6.958, 6.29, 11.416], [4.341, 6.862, 6.619], [4.889, 5.607, 5.714], [7.498, 0.703, 13.07], [9.337, 5.275, 5.641], [9.745, 3.744, 8.853], [7.418, 9.876, 12.089], [0.046, 7.358, 6.653], [2.501, 5.772, 9.681], [9.205, 4.809, 9.919], [7.828, 9.237, 7.243], [9.572, 9.361, 22.43], [1.536, 5.841, 19.976], [3.992, 4.177, 18.273], [0.185, 0.611, 22.15], [6.904, 7.61, 23.521], [5.752, 2.361, 23.96], [4.313, 2.359, 22.44], [2.944, 9.352, 23.903], [6.627, 0.329, 18.076], [0.5, 5.861, 23.966], [9.264, 2.246, 20.308], [5.753, 5.864, 23.96], [6.481, 4.308, 18.273], [1.232, 4.016, 18.283], [6.904, 4.111, 23.526], [2.943, 5.855, 23.914], [4.058, 9.369, 20.294], [0.186, 4.109, 22.153], [9.569, 2.361, 22.433], [2.615, 7.581, 19.793], [2.907, 0.609, 21.955], [5.432, 4.109, 22.144], [2.944, 2.351, 23.919], [4.034, 2.37, 20.24], [9.571, 5.861, 22.429], [8.198, 3.705, 15.445], [0.5, 2.358, 23.97], [9.238, 7.68, 18.24], [6.779, 2.304, 19.77], [5.717, 2.307, 16.477], [9.311, 9.347, 20.285], [5.259, 2.48, 18.365], [0.034, 5.797, 18.508], [6.492, 7.586, 18.209], [0.094, 9.328, 18.708], [5.434, 7.607, 22.135], [4.315, 5.857, 22.44], [2.91, 7.597, 21.954], [8.191, 2.364, 23.898], [7.934, 7.597, 19.798], [4.059, 0.578, 18.303], [4.037, 5.858, 20.311], [1.652, 7.606, 23.539], [1.651, 4.106, 23.546], [8.16, 4.111, 21.941], [1.228, 0.548, 18.273], [5.302, 5.901, 18.75], [8.16, 0.615, 21.941], [6.901, 0.611, 23.523], [9.305, 5.94, 20.235], [2.69, 0.623, 19.821], [8.191, 9.361, 23.891], [2.632, 4.06, 19.805], [9.237, 4.069, 18.529], [7.881, 0.557, 19.798], [2.908, 4.098, 21.962], [0.501, 9.358, 23.967], [4.317, 9.357, 22.432], [9.197, 0.524, 18.254], [1.653, 0.607, 23.541], [1.53, 2.312, 20.105], [0.188, 7.611, 22.145], [7.819, 4.119, 19.849], [5.752, 9.361, 23.953], [8.192, 5.865, 23.893], [1.212, 7.641, 18.212], [8.162, 7.609, 21.938], [6.753, 9.323, 20.126], [6.749, 5.922, 20.171], [5.43, 0.611, 22.138], [0.026, 2.332, 18.681], [5.316, 9.34, 18.697], [7.796, 0.342, 14.611], [1.538, 9.334, 20.117], [4.834, 3.859, 14.132], [1.234, 6.302, 14.38], [8.619, 3.783, 13.287], [2.496, 1.53, 15.922], [7.749, 1.527, 16.397], [10.028, 2.425, 16.669], [0.082, 3.647, 14.459], [7.93, 7.166, 15.798], [6.744, 2.901, 10.148], [4.025, 7.625, 18.325], [6.004, 1.442, 12.946], [0.981, 2.131, 12.221]]}, "structure_after_r2SCAN": {"cell_angstrom": [10.5, 10.5, 29.0], "elements": "O O O O O Si Si O Si Si Si O Si Si O O O Si O Si Si O O Si Si Si O O O O O Si O O O O O O O O Si O O O Si O O O O O O O O Si O O O Si Si O Si Si Si O Si O Si O O O O O Hf O O O Hf O Hf O O O O O O O Hf O O O Hf Hf O O O O Hf O O O O O O Hf Hf O Hf O Hf O O Hf O O Hf Hf O O Hf O Hf O Hf O Hf O Hf O O Hf O Hf O O Hf O O O O O O O Hf Hf O O Rb Rb Y Rb Y O O Rb Rb O O Rb", "tags": "10101100000011110010110100110001001100111010000101011100101101001011011021122222121211221221222121211111111222211122211221121112221212122121121111111111111111", "positions_angstrom": [[-0.005, 10.278, 9.748], [6.463, 9.793, 5.03], [8.387, 6.786, 11.42], [7.145, 3.904, 5.411], [6.748, 4.958, 12.417], [9.532, 0.778, 8.872], [5.062, 9.721, 5.868], [4.737, 3.018, 5.954], [2.286, 0.317, 5.948], [1.471, 7.931, 7.217], [6.609, 5.971, 8.303], [3.157, 4.156, 7.684], [1.94, 6.808, 11.047], [9.634, 5.782, 11.158], [1.263, 8.309, 8.726], [9.648, 4.994, 16.609], [5.326, 6.929, 7.929], [5.747, 4.28, 6.146], [2.06, 8.532, 10.961], [3.699, 2.698, 7.144], [1.484, 9.499, 9.788], [2.424, 2.936, 9.792], [3.79, 0.089, 5.312], [9.35, 3.516, 15.968], [8.681, 3.822, 5.979], [6.807, 9.943, 8.298], [2.549, 0.248, 9.495], [4.704, 9.76, 11.814], [4.597, 8.189, 5.758], [6.177, 4.528, 7.697], [0.676, 4.201, 8.323], [3.425, 1.634, 9.624], [8.748, 3.639, 7.599], [8.982, 10.395, 5.091], [9.933, 4.84, 12.394], [6.598, 5.752, 9.877], [1.889, 9.407, 6.659], [8.011, 6.479, 7.583], [9.764, 2.254, 9.535], [7.881, 0.584, 8.883], [2.18, 4.365, 8.97], [4.516, 2.015, 8.363], [8.383, 1.66, 12.524], [9.978, 0.842, 7.307], [9.97, 1.032, 5.691], [5.452, 10.163, 7.407], [8.366, 7.775, 5.268], [0.338, 6.711, 10.722], [2.732, 6.909, 6.965], [3.21, 1.102, 13.302], [0.962, 0.732, 5.084], [4.342, 1.617, 10.927], [2.493, 6.284, 12.397], [4.422, 0.776, 12.37], [9.45, 2.54, 5.332], [2.49, 1.681, 6.821], [5.934, 7.507, 11.694], [7.912, 9.303, 5.609], [6.071, 9.069, 11.3], [6.314, 9.213, 9.664], [9.066, 6.73, 6.323], [6.866, 6.214, 11.432], [4.341, 6.862, 6.619], [4.889, 5.607, 5.714], [7.346, 0.57, 13.112], [9.337, 5.275, 5.641], [9.744, 3.736, 8.857], [7.297, 9.779, 12.087], [0.046, 7.358, 6.653], [2.456, 5.73, 9.771], [9.166, 4.768, 9.927], [7.828, 9.237, 7.243], [8.928, 8.94, 22.556], [0.918, 5.443, 20.112], [3.401, 3.752, 18.39], [-0.46, 0.19, 22.276], [6.259, 7.189, 23.647], [5.108, 1.94, 24.086], [3.668, 1.938, 22.566], [2.3, 8.931, 24.028], [6.079, -0.142, 18.17], [-0.144, 5.44, 24.092], [8.649, 1.841, 20.418], [5.108, 5.443, 24.086], [5.895, 3.914, 18.389], [0.643, 3.618, 18.425], [6.26, 3.69, 23.652], [2.298, 5.434, 24.04], [3.429, 8.956, 20.399], [-0.459, 3.688, 22.279], [8.925, 1.94, 22.559], [2.01, 7.181, 19.919], [2.263, 0.188, 22.081], [4.788, 3.688, 22.27], [2.299, 1.93, 24.045], [3.424, 1.956, 20.355], [8.926, 5.44, 22.555], [7.76, 3.446, 15.423], [-0.144, 1.937, 24.096], [8.65, 7.256, 18.396], [6.176, 1.883, 19.864], [5.233, 1.891, 16.611], [8.683, 8.951, 20.39], [4.673, 2.068, 18.489], [-0.558, 5.403, 18.665], [5.899, 7.165, 18.343], [-0.494, 8.93, 18.841], [4.79, 7.186, 22.261], [3.671, 5.436, 22.566], [2.266, 7.176, 22.08], [7.547, 1.943, 24.024], [7.315, 7.184, 19.937], [3.49, 0.183, 18.416], [3.405, 5.432, 20.432], [1.008, 7.185, 23.665], [1.006, 3.685, 23.672], [7.516, 3.69, 22.067], [0.656, 0.14, 18.376], [4.699, 5.487, 18.901], [7.516, 0.194, 22.067], [6.257, 0.19, 23.649], [8.67, 5.502, 20.36], [2.094, 0.216, 19.936], [7.547, 8.94, 24.017], [2.033, 3.652, 19.934], [8.635, 3.659, 18.62], [7.284, 0.137, 19.912], [2.263, 3.677, 22.088], [-0.143, 8.937, 24.093], [3.673, 8.936, 22.558], [8.621, 0.165, 18.354], [1.008, 0.186, 23.667], [0.918, 1.897, 20.23], [-0.456, 7.19, 22.271], [7.229, 3.713, 19.966], [5.108, 8.94, 24.079], [7.548, 5.444, 24.019], [0.627, 7.253, 18.338], [7.518, 7.188, 22.064], [6.126, 8.911, 20.269], [6.124, 5.506, 20.315], [4.786, 0.19, 22.264], [-0.557, 1.933, 18.803], [4.731, 8.924, 18.825], [7.554, 0.167, 14.648], [0.912, 8.935, 20.254], [4.765, 3.523, 14.482], [1.067, 5.895, 14.606], [8.401, 3.642, 13.323], [2.026, 1.017, 15.949], [7.278, 1.151, 16.543], [9.49, 2.082, 16.749], [-0.284, 3.385, 14.602], [7.39, 6.622, 16.041], [6.69, 2.87, 10.188], [3.427, 7.202, 18.451], [5.86, 1.321, 12.966], [0.841, 2.106, 12.265]]}, "run_times": ["melt and quench of 2 cells with the learned potential PET-MAD, 64 runs (158 atoms): 3,027 to 5,849 s each on 4 vCPUs (AMD EPYC).", "r²SCAN relaxation, 123 runs (158 atoms): 144 to 1,060 s each on 16 vCPUs (AMD EPYC, Intel Xeon).", "HSE06 single point, 4 runs (158 atoms): 428 to 952 s each on 16 vCPUs (AMD EPYC, Intel Xeon)."]}